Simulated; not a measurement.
{"formula": "Ti8C5", "space_group": "R-3m", "property": "a calculation that gave no result", "of": {"calculation": "a search for hops in a learned potential", "settings": {"ion": "Ti", "by": "interstitial"}}, "method": {"name": "a search for hops in a learned potential, for the crystal as relaxed in r²SCAN", "program": "UPET 0.3.1, and the DFT code"}, "caution": "The crystal's structure or ground state is in some doubt; see the notes after the results.", "structure": {"cell": {"a": 6.121, "c": 14.852}, "sites": [["Ti", "6c", 0, 0, 0.2442], ["Ti", "18h", 0.162, 0.838, 0.0877], ["C", "3a", 0, 0, 0], ["C", "3b", 0, 0, 0.5], ["C", "9d", 0.5, 0, 0.5]], "relaxed_in": "r²SCAN", "starting_structure": "a calculated one from the Materials Project"}, "ground_state": {"method": "r²SCAN", "program": "dft", "energy_above_hull_meV_per_atom": 21, "magnetic_order": "none"}, "notes_on_the_results": {"notes": ["No barrier is given for interstitial Ti, since the search in the learned potential failed to reach the saddle of a hop that may decide the barrier, and a second search, in PET-OMat, gave no sound path either. So DFT had no sound path to calculate. The search ran in the learned potential PET-MAD, in a supercell of 52 atoms that repeats every 8.6 Å, with the crystal's lattice held. The interstitial and its saddles were then relaxed again in a cell of 312 atoms (15.0 Å), whose energies are given. The interstitial can rest in several forms. Form A is a pair of Ti atoms 1.97 Å apart that share one Ti1 site. Form B, which is 0.17 eV higher, is a pair of Ti atoms 2.13 Å apart that share one Ti2 site. Form C, which is 0.33 eV higher, is at (0.15, 0.07, 0.34), with 3 C at 2.42 to 2.77 Å and 2 Ti at 2.05 Å. Form D, which is 0.26 eV higher, is at (0.40, 0.04, 0.03), with 2 C at 2.22 to 2.30 Å and 3 Ti at 2.05 to 2.31 Å. Energies are counted from the interstitial's lowest form. The interstitial's lowest hops are one from form D to form C, of 1.23 Å, with its saddle at 0.37 eV; one from form B to form D, of 1.13 Å, at 0.39 eV; one from form D to form C, of 1.83 Å, at 0.39 eV in the smaller cell; one from form A to form C, of 0.95 Å, at 0.42 eV; one from form A to form D, in which 2 atoms move together, by 1.11 and 0.95 Å, at 0.42 eV in the smaller cell. A saddle that is given only for the smaller cell couldn't be followed into the larger. Of 40 candidate hops, 17 were followed to a saddle, and 8 of those proved to be several hops in a row. As the potential relaxes them, without DFT, the hops that it followed to a saddle cross the crystal in the ab plane at 0.39 eV, which is at best an upper limit. That figure doesn't count as a value. Halfway along, and roughly relaxed by the potential in the smaller cell, one hop whose saddle wasn't reached lies at 0.44 eV. The search broke down there, so that is no result. Its band had its highest image at 0.78 eV when given up, which is no result either. The search was then repeated with PET-OMat as the potential. As the potential relaxes them, without DFT, the hops that it followed to a saddle cross the crystal in the ab plane at 0.42 eV, which is at best an upper limit. That figure doesn't count as a value. Halfway along, and roughly relaxed by the potential in the smaller cell, one hop whose saddle wasn't reached lies at 0.35 eV. The search broke down there, so that is no result. Its band had its highest image at 24.26 eV when given up, which is no result either. Every barrier, place, length and energy here, but the perfect crystal's, comes from structures that the learned potential relaxed and DFT didn't. Fixed settings of the search for hops, unless a run says otherwise: BFGS relaxes the defect's forms to 0.015 eV/Å or for 150 steps, whichever comes first. Each hop is first relaxed halfway along, in up to 5 of the roomiest ways past the atoms in between. Only hops that may bear on a barrier, and a few more, get a band, by one of those ways. Another way gets one only if its middle lies below that band's top, so a lower way can be missed. A band starts with 5 to 9 images between its ends, and has springs of 1 eV/Å² and the improved tangent. FIRE moves it to 0.3 eV/Å or for 25 steps, and then, with its top image climbing and looser limits for the others, to 0.04 eV/Å or for 80 steps. A band that passes a resting place is split there. A top image that hasn't settled is then moved on its own, by BFGS. A hop is given up if its ends relax to other places, if over 0.12 eV/Å is left on its top image, or if an atom jumps over 2.2 Å between images. In a larger cell BFGS relaxes each form and saddle to 0.01 eV/Å or for 110 steps, with a saddle kept from moving along its band. Any band still running 120 minutes into the search is stopped, and so is any relaxation at 180 minutes. Within one search, any second potential only recalculates the energies, with no atom moved, and its figures aren't given here.", "The remaining notes are on the crystal's structure and ground state.", "Learned potentials relaxed some other structures of this formula and put them higher, and DFT didn't calculate them, so one may still be lower."]}, "run_times": {"this_calculation": ["The learned potential PET-MAD, relaxations and nudged elastic bands for an interstitial's hops, then single points of the smaller cell in PET-OMat (53 atoms, at least 17 paths, minima and saddles relaxed again with 313 atoms): 33 min on 16 vCPUs (AMD EPYC).", "The learned potential PET-OMat, relaxations and nudged elastic bands for an interstitial's hops, then single points of the smaller cell in PET-MAD (53 atoms, at least 28 paths, minima and saddles relaxed again with 313 atoms): 29 min on 16 vCPUs (Intel Xeon).", "Together these used 16 vCPU-hours."]}}